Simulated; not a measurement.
{"material": "amorphous Si₀.₇Zn₀.₃O₁.₇ on monolayer WS₂", "family": "amorphous insulators on monolayer channels", "design": {"channel": "WS2", "host": "Si", "guest": "Zn", "share": 0.3, "nitrogen": 0}, "what": "one cell of amorphous Si₀.₇Zn₀.₃O₁.₇", "formula": "Zn13O75Si31", "method": "Quenched from the melt with the learned potential PET-MAD, which also gave the vibrations, and relaxed with its cell in r²SCAN (our DFT code). The gap with vibrations is from one snapshot, so its difference from the gap at rest is noisy. A gap is at Γ. It passes over one filled level for every 20 anions, and up to as many empty ones that are spread over fewer than ten atoms. The optical permittivity is from r²SCAN in VASP.", "check_against_measurements": {"summary": "This method failed its check, against 20 barriers for holes by photoemission on MoS₂ and WS₂ of one or more layers. A change of insulator was 1.31 eV off (root mean square), where 0.5 was allowed and predicting no change gives 1.28. The values were 1.0 eV off, and the worst, one each of TiO₂ and ZnO, 2.5 eV. Three changes of channel on silica were 0.95 eV off, against 0.57. Six conduction edges by internal photoemission were from 0.4 eV too low to 1.4 eV too high. These figures are from before hydrogen was tethered to the anions in the melt. The channel's gap, which the barrier for electrons subtracts, is unchecked, as are the density, the permittivity and the bonds.", "properties": {}}, "caveats": ["By our own rule, a cell is partly crystallised if its cations' strongest Bragg peak is over half a perfect crystal's. Glassy ones have 0.15 to 0.4 of it, and some lie between.", "The hybrid's gaps of these glasses can miss those of real films by about 2 eV either way. Silica's is 9.9 eV against a measured 8.9 (Afanas'ev and Stesmans, 2000)."], "quench_ps": 14.4, "partly_crystallised": false, "density_g_cm3": 2.784, "optical_permittivity_zz": 2.347, "gap_ev": {"r2scan": 4.211, "hse06": 5.451, "dielectric_dependent_pbe0": 8.044, "dielectric_dependent_pbe0_with_vibrations": 7.763}, "cations": {"Si": {"anions_around": 4.0, "median_bond_angstrom": 1.62}, "Zn": {"anions_around": 3.615, "median_bond_angstrom": 1.968}}, "largest_force_left_ev_angstrom": 0.04, "structure_from_learned_potential": {"lattice_angstrom": [[12.057, 0.0, 0.0], [0.0, 12.057, 0.0], [0.0, 0.0, 12.057]], "sites_fractional": [["O", 0.3197, 0.8469, 0.1389], ["O", 0.1654, 0.4903, 0.1522], ["O", 0.9937, 0.5327, 0.7892], ["O", 0.5551, 0.2974, 0.9776], ["Si", 0.3965, 0.3644, 0.2468], ["O", 0.637, 0.5032, 0.7977], ["Si", 0.5617, 0.6087, 0.7664], ["O", 0.4934, 0.8854, 0.7793], ["Si", 0.3772, 0.4564, 0.7896], ["O", 0.5916, 0.6726, 0.4275], ["O", 0.4631, 0.4861, 0.2591], ["O", 0.9888, 0.8096, 0.2317], ["Si", 0.5734, 0.8363, 0.8767], ["O", 0.0589, 0.9088, 0.6947], ["Si", 0.8137, 0.89, 0.9414], ["O", 0.4353, 0.9925, 0.5911], ["Si", 0.6274, 0.186, 0.9542], ["Si", 0.1663, 0.8306, 0.6932], ["Si", 0.3991, 0.9581, 0.7157], ["Si", 0.1689, 0.7487, 0.447], ["Zn", 0.7493, 0.9567, 0.5473], ["O", 0.9235, 0.1749, 0.1117], ["Zn", 0.6234, 0.9584, 0.2536], ["Si", 0.9513, 0.2556, 0.216], ["O", 0.3112, 0.7748, 0.9361], ["Si", 0.6672, 0.6878, 0.5471], ["Zn", 0.9649, 0.7703, 0.0725], ["O", 0.1027, 0.9955, 0.2195], ["Si", 0.957, 0.4344, 0.8696], ["O", 0.8306, 0.7731, 0.9982], ["O", 0.5559, 0.0888, 0.2113], ["Si", 0.4228, 0.3196, 0.9912], ["O", 0.7868, 0.3884, 0.4329], ["O", 0.1076, 0.8258, 0.998], ["O", 0.4606, 0.2661, 0.3087], ["O", 0.9976, 0.3141, 0.8228], ["Zn", 0.6943, 0.4934, 0.9496], ["Si", 0.5145, 0.3336, 0.6072], ["O", 0.1725, 0.7579, 0.5818], ["O", 0.7895, 0.0957, 0.46], ["O", 0.5373, 0.0848, 0.9436], ["O", 0.942, 0.9715, 0.3732], ["Zn", 0.5123, 0.5326, 0.4239], ["Si", 0.956, 0.9804, 0.7462], ["O", 0.6729, 0.2467, 0.3232], ["O", 0.39, 0.3427, 0.1171], ["O", 0.7916, 0.0597, 0.2366], ["O", 0.5934, 0.7064, 0.854], ["O", 0.0162, 0.447, 0.9918], ["O", 0.1588, 0.6135, 0.9723], ["O", 0.3819, 0.0702, 0.7882], ["Si", 0.1503, 0.4051, 0.2543], ["Zn", 0.3516, 0.7959, 0.2855], ["O", 0.6937, 0.2052, 0.8399], ["O", 0.1559, 0.5127, 0.5706], ["O", 0.3412, 0.989, 0.9862], ["O", 0.4791, 0.4169, 0.5103], ["O", 0.7209, 0.8052, 0.5497], ["O", 0.4505, 0.3667, 0.7217], ["O", 0.0872, 0.4523, 0.3624], ["Zn", 0.7477, 0.1098, 0.728], ["Si", 0.0815, 0.5419, 0.0595], ["O", 0.1258, 0.8642, 0.3958], ["O", 0.9406, 0.1876, 0.3318], ["Zn", 0.1692, 0.3679, 0.6479], ["O", 0.5446, 0.0932, 0.4223], ["Si", 0.5811, 0.5273, 0.1899], ["O", 0.8431, 0.5831, 0.3465], ["O", 0.4298, 0.5794, 0.7748], ["O", 0.6492, 0.322, 0.623], ["O", 0.4982, 0.8378, 0.3066], ["O", 0.3565, 0.2076, 0.9546], ["O", 0.0711, 0.6548, 0.422], ["O", 0.8249, 0.9886, 0.034], ["O", 0.1553, 0.7338, 0.7926], ["O", 0.8529, 0.2423, 0.6737], ["Si", 0.04, 0.9121, 0.3022], ["Si", 0.8315, 0.5189, 0.4601], ["Si", 0.7449, 0.3586, 0.3053], ["Si", 0.8653, 0.0782, 0.3519], ["O", 0.8214, 0.4235, 0.8842], ["O", 0.074, 0.3052, 0.2072], ["Si", 0.3764, 0.8606, 0.0177], ["Zn", 0.1729, 0.9213, 0.1088], ["O", 0.7463, 0.578, 0.5446], ["Si", 0.5572, 0.1728, 0.3128], ["O", 0.2485, 0.4553, 0.7536], ["Si", 0.9826, 0.2296, 0.7193], ["O", 0.8499, 0.3465, 0.223], ["O", 0.2732, 0.3716, 0.2967], ["O", 0.6374, 0.0647, 0.6179], ["Si", 0.601, 0.7526, 0.311], ["Zn", 0.1308, 0.571, 0.7301], ["O", 0.5077, 0.8462, 0.9966], ["Si", 0.813, 0.0979, 0.1066], ["O", 0.3835, 0.4234, 0.9196], ["O", 0.7117, 0.1698, 0.0571], ["Zn", 0.7283, 0.3573, 0.7619], ["O", 0.6669, 0.4591, 0.268], ["O", 0.4671, 0.2092, 0.5835], ["O", 0.9479, 0.5009, 0.5235], ["O", 0.0744, 0.254, 0.626], ["Si", 0.0687, 0.5269, 0.4721], ["O", 0.5774, 0.6585, 0.642], ["O", 0.2833, 0.7117, 0.3924], ["O", 0.6914, 0.9011, 0.8812], ["Si", 0.4045, 0.0886, 0.9188], ["O", 0.9991, 0.1051, 0.7716], ["Si", 0.5221, 0.0907, 0.5557], ["Si", 0.1821, 0.7377, 0.9289], ["O", 0.5863, 0.6572, 0.2173], ["O", 0.9147, 0.9168, 0.8564], ["O", 0.9958, 0.6198, 0.1247], ["Zn", 0.7663, 0.2425, 0.5336], ["O", 0.7055, 0.8326, 0.2972], ["O", 0.2815, 0.8943, 0.7116], ["O", 0.8469, 0.9948, 0.6707], ["O", 0.5934, 0.5045, 0.063], ["Zn", 0.9538, 0.6619, 0.2783]]}, "structure_after_r2scan": {"lattice_angstrom": [[11.693, -0.092, 0.021], [-0.092, 12.135, 0.321], [0.021, 0.321, 12.288]], "sites_fractional": [["O", 0.3182, 0.8123, 0.1336], ["O", 0.1531, 0.4913, 0.1556], ["O", 0.9758, 0.5264, 0.7901], ["O", 0.548, 0.2869, 0.9843], ["Si", 0.396, 0.3645, 0.2397], ["O", 0.6274, 0.5039, 0.8187], ["Si", 0.5565, 0.6102, 0.7786], ["O", 0.4938, 0.8937, 0.7875], ["Si", 0.3625, 0.4632, 0.8014], ["O", 0.5774, 0.6827, 0.4438], ["O", 0.4551, 0.4858, 0.2367], ["O", 0.0214, 0.7933, 0.2178], ["Si", 0.5797, 0.8384, 0.8771], ["O", 0.0609, 0.9171, 0.6762], ["Si", 0.8239, 0.9031, 0.9328], ["O", 0.4561, 0.0219, 0.6139], ["Si", 0.6226, 0.179, 0.9552], ["Si", 0.1681, 0.836, 0.6831], ["Si", 0.4013, 0.9698, 0.7243], ["Si", 0.1901, 0.7394, 0.4475], ["Zn", 0.767, 0.934, 0.5373], ["O", 0.9282, 0.1891, 0.1086], ["Zn", 0.6471, 0.9592, 0.2826], ["Si", 0.9522, 0.2459, 0.2231], ["O", 0.3157, 0.7667, 0.9275], ["Si", 0.6586, 0.6814, 0.5559], ["Zn", 0.9734, 0.7706, 0.0642], ["O", 0.1262, 0.9881, 0.197], ["Si", 0.9504, 0.4234, 0.874], ["O", 0.8281, 0.799, 0.0144], ["O", 0.5778, 0.0875, 0.2275], ["Si", 0.4105, 0.3055, 0.9982], ["O", 0.7837, 0.3947, 0.4394], ["O", 0.1101, 0.8278, 0.9797], ["O", 0.4712, 0.2702, 0.2972], ["O", 0.9942, 0.3073, 0.8283], ["Zn", 0.6974, 0.4881, 0.9642], ["Si", 0.4961, 0.3657, 0.6065], ["O", 0.175, 0.7682, 0.5737], ["O", 0.7699, 0.0194, 0.4071], ["O", 0.5306, 0.0762, 0.952], ["O", 0.9746, 0.9449, 0.3573], ["Zn", 0.4276, 0.5924, 0.4692], ["Si", 0.9553, 0.9807, 0.733], ["O", 0.6816, 0.2417, 0.3472], ["O", 0.371, 0.3288, 0.1182], ["O", 0.8216, 0.0217, 0.2015], ["O", 0.6018, 0.7139, 0.8455], ["O", 0.0147, 0.4388, 0.9913], ["O", 0.1495, 0.6138, 0.9675], ["O", 0.3662, 0.068, 0.8018], ["Si", 0.1486, 0.4046, 0.2606], ["Zn", 0.3512, 0.8028, 0.2846], ["O", 0.6797, 0.2014, 0.836], ["O", 0.1645, 0.5163, 0.57], ["O", 0.3359, 0.9702, 0.9947], ["O", 0.46, 0.4517, 0.5109], ["O", 0.7165, 0.7951, 0.579], ["O", 0.4225, 0.3833, 0.7174], ["O", 0.0871, 0.4534, 0.3661], ["Zn", 0.7477, 0.115, 0.7248], ["Si", 0.0715, 0.5375, 0.0563], ["O", 0.1792, 0.847, 0.3615], ["O", 0.936, 0.1553, 0.3236], ["Zn", 0.1769, 0.376, 0.6574], ["O", 0.5205, 0.1029, 0.428], ["Si", 0.5815, 0.5305, 0.1944], ["O", 0.8419, 0.5863, 0.3469], ["O", 0.4196, 0.5858, 0.7969], ["O", 0.6324, 0.364, 0.6351], ["O", 0.5029, 0.8399, 0.3059], ["O", 0.3435, 0.1923, 0.967], ["O", 0.0866, 0.6549, 0.4186], ["O", 0.8585, 0.0183, 0.9891], ["O", 0.1525, 0.7371, 0.7831], ["O", 0.8502, 0.2483, 0.6752], ["Si", 0.0732, 0.8966, 0.2809], ["Si", 0.8295, 0.5241, 0.462], ["Si", 0.7471, 0.3571, 0.3153], ["Si", 0.8758, 0.034, 0.3254], ["O", 0.8123, 0.4075, 0.8963], ["O", 0.0787, 0.2973, 0.2251], ["Si", 0.38, 0.8385, 0.0183], ["Zn", 0.1849, 0.9269, 0.0774], ["O", 0.745, 0.5791, 0.5453], ["Si", 0.562, 0.173, 0.3186], ["O", 0.2291, 0.4679, 0.7702], ["Si", 0.9813, 0.2328, 0.7223], ["O", 0.8591, 0.3416, 0.2413], ["O", 0.2748, 0.3731, 0.3009], ["O", 0.6562, 0.1333, 0.592], ["Si", 0.6028, 0.749, 0.3214], ["Zn", 0.1131, 0.5747, 0.7291], ["O", 0.515, 0.8348, 0.9964], ["Si", 0.8304, 0.0967, 0.0863], ["O", 0.3733, 0.4087, 0.9224], ["O", 0.7147, 0.1597, 0.051], ["Zn", 0.7051, 0.3639, 0.7774], ["O", 0.6693, 0.4484, 0.259], ["O", 0.4592, 0.2406, 0.5754], ["O", 0.95, 0.5064, 0.5242], ["O", 0.0798, 0.2629, 0.6344], ["Si", 0.0752, 0.5268, 0.4712], ["O", 0.5651, 0.6414, 0.6485], ["O", 0.316, 0.695, 0.4169], ["O", 0.6955, 0.9131, 0.8788], ["Si", 0.3947, 0.079, 0.9289], ["O", 0.9944, 0.1028, 0.767], ["Si", 0.5234, 0.1266, 0.555], ["Si", 0.1809, 0.7358, 0.9179], ["O", 0.5897, 0.6537, 0.2358], ["O", 0.9184, 0.9, 0.8358], ["O", 0.9769, 0.613, 0.1103], ["Zn", 0.7416, 0.2765, 0.5547], ["O", 0.718, 0.8195, 0.3139], ["O", 0.2868, 0.8994, 0.7], ["O", 0.8422, 0.0007, 0.6591], ["O", 0.5995, 0.5279, 0.0673], ["Zn", 0.9484, 0.6571, 0.2616]]}, "run_times": ["r²SCAN and HSE06 on the channel in our DFT code, 2 runs (3 to 12 atoms): 22 to 28 s each on 16 vCPUs (AMD EPYC, Intel Xeon).", "melt, quench and vibrations of the glass with PET-MAD, 6 runs (119 atoms): 2,493 to 3,565 s each on 4 vCPUs (AMD EPYC).", "r²SCAN relaxation of the glass in our DFT code, 6 runs (119 atoms): 314 to 859 s each on 16 vCPUs (AMD EPYC).", "levels of the glass in our DFT code, once with HSE06 and twice with dielectric-dependent PBE0, 6 runs (119 atoms): 268 to 503 s each on 16 vCPUs (AMD EPYC, Intel Xeon).", "melt and quench of the film with PET-MAD, 16 runs (147 atoms): 1,758 to 3,210 s each on 4 vCPUs (AMD EPYC).", "relaxation of the sheet on the film with PET-MAD and D3, 16 runs (183 atoms): 460 to 771 s each on 4 vCPUs (AMD EPYC).", "r²SCAN+rVV10 relaxation of the stack in our DFT code, 16 runs (183 atoms): 66 to 204 s each on 16 vCPUs (AMD EPYC, Intel Xeon)."]}